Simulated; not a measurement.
{"formula": "Ca4AgIn12", "space_group": "Im-3m", "property": "relaxed structure and formation energy", "method": {"name": "r²SCAN", "program": "dft", "known_error": "On alloys and other crystals with few anions or none in our tests, it missed measured formation enthalpies by 0.05 eV per atom and volumes by 1.5% on average. Its competing phases and elements may have used any of our builds. Put on one zero, their energies agreed within 0.13 meV per atom in nine of ten, but about one magnetic run in fifty ended in another state."}, "notes": ["A learned potential took the relaxation's first steps, and DFT finished it. No distortion of lower symmetry was looked for, except any that an order of spins or orbitals brings, so the crystal may be unstable against one.", "The hull is built from a list of measured and predicted phases of these elements, in the same method. Most of those were relaxed by a learned potential and then loosely by DFT, which in a few left the potential's cell as it was.", "In our tests the cohesive energies of 22 transition metals missed by 0.4 eV per atom on average, and a compound carries its elements' errors in proportion.", "The states at the Fermi level are averaged over about 0.1 eV.", "A label such as In1 counts that element's sites, in the structure's order.", "The formation energy is relative to fcc Ca, fcc Ag and tetragonal In.", "Our list of phases has no other structure of this formula, so none was compared."], "values": {"formation_energy_eV_per_atom": -0.382, "energy_above_hull_meV_per_atom": 48, "cohesive_energy_eV_per_atom": 2.73, "band_gap_eV": 0.0, "states_at_fermi_level_per_eV_per_atom": 0.44, "unenhanced_sommerfeld_coefficient_mJ_per_K2_per_mol_of_atoms": 1.03, "density_g_per_cm3": 6.25, "volume_Å3_per_atom": 25.74, "magnetic_order": "none", "dimensions_of_bonding": 3, "is_polar": false, "nearest_neighbours_Å": {"Ag–In": 2.79, "In–In": 3.12, "Ca–In": 3.38}, "neighbours": {"Ca": "12 In (6 at 3.38 and 6 at 3.40 Å) [cuboctahedron]", "Ag": "6 In at 2.79 Å [octahedron]", "In1": "8 In (4 at 3.12 and 4 at 3.38 Å) and 4 Ca at 3.38 Å [cuboctahedron]", "In2": "1 Ag at 2.79 Å, 4 In at 3.12 Å and 4 Ca at 3.40 Å"}, "lowest_mixture_of_other_formulas": [{"formula": "CaIn2", "space_group": "P6_3/mmc", "share_of_atoms": 0.706, "formation_energy_eV_per_atom": -0.594, "structure_is_from": "the Materials Project"}, {"formula": "AgIn2", "space_group": "Fm-3m", "share_of_atoms": 0.176, "formation_energy_eV_per_atom": -0.066, "structure_is_by_analogy": true}, {"formula": "In", "share_of_atoms": 0.118}], "energy_above_that_mixture_meV_per_atom": 48}, "structure": {"cell": {"a": 9.565}, "sites": [["Ca", "8c", 0.25, 0.25, 0.25], ["Ag", "2a", 0, 0, 0], ["In", "12d", 0.25, 0, 0.5], ["In", "12e", 0.2913, 0, 0]], "relaxed_in": "r²SCAN", "before_relaxation": {"source": "a calculated one from the Alexandria database", "space_group": "Im-3m", "cell": {"a": 9.642}, "sites": [["Ca", "8c", 0.25, 0.25, 0.25], ["Ag", "2a", 0, 0, 0], ["In", "12d", 0.25, 0, 0.5], ["In", "12e", 0.2907, 0, 0]]}}, "notes_on_the_results": {"notes": ["The AgIn₂ in the mixture lies 19 meV per atom below a measured form, which is in space group I4/mcm (COD 1509415).", "The relaxed crystal is itself among the listed phases, one from Alexandria.", "No moments survive from a start with parallel spins."]}, "run_times": {"relaxation_and_ground_state": ["The learned potential PET-MAD, first guess at the structure, which DFT may not use (17 atoms): 18 s on 4 vCPUs (AMD EPYC).", "r²SCAN single point, 3 runs (17 atoms): from 8 s (5×5×5 k-mesh, light settings) to 21 s (3×3×3 k-mesh, spin-polarised) on 4 vCPUs, summing to 49 s.", "r²SCAN single point (17 atoms, 6×6×6 k-mesh): 7 s on 16 vCPUs (AMD EPYC).", "r²SCAN relaxation (17 atoms, 5×5×5 k-mesh, 4 steps): 37 s on 4 vCPUs (Intel Xeon Platinum 8488C).", "r²SCAN single point with band energies (17 atoms, 5×5×5 k-mesh, bands at 29 k-points): 18 s on 4 vCPUs (AMD EPYC 9R45).", "Together these used 10 vCPU-minutes."]}}